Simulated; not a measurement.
{"fragment": "SiH3CH3", "formula": "SiCH6", "face": "W(110)", "about": "Part of a network of reactions for the thermal atomic layer deposition of W on itself. The slab was cut from the crystal at rev-vdW-DF2's lattice (a = 3.172 Å), and is 6.7 Å thick, with its lowest 50% of atoms held. In rev-vdW-DF2's tests of this slab with Cl, CO and an adatom, a finer k-mesh than the energies' moved an energy of adsorption by up to 0.04 eV (2.1%), a wider cell (where the site was the same) by 0.010 eV (0.5%), and more held layers by 0.02 eV (0.8%), where the percentages are of those energies' mean size.", "method": "Plane-wave PAW DFT. rev-vdW-DF2 made the structures and vibrations, from starts that learned potentials proposed, and r²SCAN+rVV10, optB88-vdW and RPBE are single points on those structures. optB88-vdW is close kin to rev-vdW-DF2, so their agreement shows little, and RPBE has no dispersion, so it binds large fragments too weakly. A star marks what is adsorbed. Each fragment is alone in its cell on a clean face, where a film that grows is crowded and rough. Energies are electronic, with no zero-point energy unless they say so. The slab is W64, with its lowest 32 atoms held, in a cell of 1.14 nm² by 25 Å, with a dipole correction. Its k-mesh is 3×3 for structures and 3×3 for energies, which are extrapolated from a Gaussian smearing of 0.2 eV. Each energy had a search for lower electronic states. rev-vdW-DF2's also tested for a magnet, and the other methods have spin only where it found one. Free molecules and solids were relaxed in rev-vdW-DF2 too, in cells and meshes of their own, and each method has one cutoff for them and the slab. Atoms count as bonded within 1.22 times the sum of their covalent radii plus 0.1 Å, and hollows of different stacking aren't told apart. Wavenumbers are with the slab held still, so by the reduced mass the stretch of a bond to one of its atoms is too low, by up to about half where that atom is much the lighter.", "search": "The learned potential PET-MAD relaxed 40 starts, which were made by bringing the free molecule down onto the face, and as that could put its centre on the slab, 24 more that were docked. It then tried 16 changes to the lowest. Another learned potential relaxed 96 more starts. DFT relaxed 3 of the proposed structures.", "known_errors": ["Against 9 binding energies of H, O and small molecules on Ru, Rh and Ir, derived from measurements, the mean absolute error was 0.33 eV (29% of the mean size) in rev-vdW-DF2, 0.49 (43%) in r²SCAN+rVV10, 0.33 (29%) in optB88-vdW and 0.29 (25%) in RPBE. In rev-vdW-DF2, all of them were too strong. RPBE's error is mostly that of NH₃ and two alkanes, which it binds too weakly or not at all. In rev-vdW-DF2, 7 differences between them of over 0.2 eV (0.61 on average) were 25% off, and 100% had the right sign. So rev-vdW-DF2 missed our pass mark (0.2 eV and 25%, with differences under 50% off and 85% right in sign). Trends between faces are barely tested. No measured case had a halogen, a precursor or a large ligand, or was on Mo or a compound.", "A random 75 early fragments were searched again, about three times as hard and from another seed. In rev-vdW-DF2 that found a state over 0.1 eV lower (3% of a mean formation energy) in 6 of them, by at most 0.8 eV. The larger ones among them had had about 50 to 65 starts on PET-MAD, where later ones have 112."], "first_starts_that_became_something_else_on_PET-MAD": {"SiH2CH3* + H*": 26}, "adsorption_energy_eV": {"reaction": "SiH3CH3(g) → SiH3CH3*", "rev-vdW-DF2": -2.84, "r²SCAN+rVV10": -3.32, "optB88-vdW": -2.62, "RPBE": -2.15, "range": "1.17 eV, 43% of their mean size (0.70 eV without RPBE)", "signs": "agree"}, "formation_energy_eV": {"reaction": "CH4(g) + SiH4(g) → SiH3CH3* + H2(g)", "rev-vdW-DF2": -2.59, "r²SCAN+rVV10": -3.07, "optB88-vdW": -2.37, "RPBE": -1.83, "range": "1.24 eV, 50% of their mean size (0.70 eV without RPBE)", "signs": "agree"}, "desorption": {"about": "Whole, by detailed balance with an ideal gas, assuming that every collision sticks with no barrier, on 15 sites a nm². It may react sooner. The adsorbate's atoms vibrate harmonically on a rigid slab, with imaginary modes and those under 50 cm⁻¹ raised to that, which understates the entropy of what is loosely bound.", "°C": [200, 300, 400], "rev-vdW-DF2_zero_point_change_on_adsorbing_eV": -0.04, "free_energy_of_adsorption_at_10_Pa_eV": {"rev-vdW-DF2": [-1.66, -1.41, -1.16], "r²SCAN+rVV10": [-2.15, -1.89, -1.65], "optB88-vdW": [-1.44, -1.19, -0.94], "RPBE": [-0.97, -0.72, -0.48]}, "log10_rate_constant_per_s": {"rev-vdW-DF2": [-13.6, -8.3, -4.7], "r²SCAN+rVV10": [-18.8, -12.6, -8.3], "optB88-vdW": [-11.2, -6.4, -3.0], "RPBE": [-6.3, -2.3, 0.4], "range": [12.5, 10.3, 8.7], "range_without_RPBE": [7.6, 6.2, 5.3]}}, "in_rev-vdW-DF2": {"bonded": "Si to 3 W; H to 1 W (×3)", "bonds_to_the_slab_Å": {"Si5–W(s)": [2.53, 2.53, 2.62], "H6–W(s)": [1.85], "H7–W(s)": [1.81], "H8–W(s)": [1.81]}, "own_bonds_Å": {"C1–H2": 1.1, "C1–H3": 1.1, "C1–H4": 1.1, "C1–Si5": 1.87, "Si5–H6": 1.75, "Si5–H7": 1.77, "Si5–H8": 1.77}, "bader_charge_e": -0.62, "bader_charges_e": {"C1": -0.71, "H2": 0.03, "H3": 0.03, "H4": 0.03, "Si5": 1.51, "H6": -0.52, "H7": -0.5, "H8": -0.5}, "work_function_eV": {"clean": 5.02, "with_it": 4.55}, "d_band_centre_of_the_bonded_atoms_when_clean_eV": 0.0, "largest_move_of_a_slab_atom_Å": 0.1, "wavenumbers_cm-1": "89 111 140 208 249 278 324 344 541 713 750 773 906 937 998 1231 1399 1400 1516 1647 1661 2949 3031 3037", "poses_and_their_eV_above_it_on_the_structures_mesh": [["Si to 3 W; H to 1 W (×3)", 0.0], ["Si to 3 W; H to 1 W (×2)", 0.62]], "structure_Å": "C1 0.00 0.00 3.79; H2 0.90 0.46 4.23; H3 -0.87 0.62 4.04; H4 -0.14 -1.00 4.23; Si5 0.16 -0.12 1.93; H6 1.59 -1.13 1.92; H7 0.95 1.46 1.84; H8 -1.07 -1.38 1.84; W(s) 0.70 1.48 0.05; W(s) 1.67 -1.19 0.07; W(s) -1.17 -1.16 0.05"}, "run_times": ["a search for a fragment's poses with the learned potential PET-MAD (72 atoms): 284 s on 16 vCPUs (Intel Xeon).", "relaxations with a learned potential, and not DFT (72 atoms): 26 s on one shared H100.", "rev-vdW-DF2 relaxation of a slab, 4 runs (64 to 72 atoms): 78 to 274 s each on 16 vCPUs (AMD EPYC, Intel Xeon).", "rev-vdW-DF2 single point on a slab, with a search for lower electronic states, 3 runs (64 to 72 atoms): 122 to 330 s each on 16 vCPUs (AMD EPYC, Intel Xeon).", "r²SCAN+rVV10 single point on a slab, with a search for lower electronic states, 2 runs (64 to 72 atoms): 151 to 378 s each on 16 vCPUs (AMD EPYC, Intel Xeon).", "optB88-vdW single point on a slab, with a search for lower electronic states, 2 runs (64 to 72 atoms): 45 to 102 s each on 16 vCPUs (AMD EPYC, Intel Xeon).", "RPBE single point on a slab, with a search for lower electronic states, 2 runs (64 to 72 atoms): 29 to 76 s each on 16 vCPUs (AMD EPYC).", "rev-vdW-DF2 force constants of an adsorbate by finite differences in the DFT code, 2 runs (72 atoms): 799 to 873 s each on 16 vCPUs (AMD EPYC)."]}